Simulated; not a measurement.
{"formula": "PdSe", "space_group": "P6_3/mmc", "property": "electric field gradients and quadrupole couplings", "method": {"name": "r²SCAN", "program": "dft", "known_error": "In our tests on 74 crystals, 83 quadrupole couplings of various elements lay typically 10% from the measured ones, and within 25% four times in five, though small ones can be far off."}, "notes": ["The gradients are for atoms at rest. Vzz is the tensor's principal value of largest size."], "caution": "Some of these results are doubtful; see the notes after them.", "structure": {"cell": {"a": 3.833, "c": 5.781}, "sites": [["Pd", "2a", 0, 0, 0], ["Se", "2c", "1/3", "2/3", 0.25]], "relaxed_in": "r²SCAN", "starting_structure": "a calculated one from the Alexandria database"}, "values": {"sites": {"Pd": {"Vzz_1e21_V_per_m2": null}, "Se": {"Vzz_1e21_V_per_m2": -1.93, "asymmetry": 0.0, "Vzz_axis": "along c"}}}, "ground_state": {"method": "r²SCAN", "program": "dft", "energy_above_hull_meV_per_atom": 90, "magnetic_order": "none"}, "notes_on_the_results": {"notes": ["In 10²¹ V/m², Vzz comes out as −1.57 (asymmetry 0.00) at Pd. That isn't given as a value, since it's what is left of large parts that cancel, on which our codes have disagreed.", "At Se, a coarser mesh of k-points changes the gradient by 6%.", "By Löwdin's projections, Se's p orbital along the axis of Vzz holds 1.46 electrons, and the two across it 1.44 each on average. These counts move charge from anions to cations, so they compare only between sites with like neighbours, and to about 0.03 electron. In our tests an imbalance of under 0.2 electron followed the gradient poorly.", "The remaining notes are on the crystal's structure and ground state.", "The crystal lies 90 meV per atom above another structure of this formula, a measured one (COD 8101145) in space group P4_2/mbc."]}, "run_times": {"this_property": ["r²SCAN single point with electric field gradients (4 atoms, 16,820 k-points): 12 s on 16 vCPUs (AMD EPYC).", "r²SCAN single point with electric field gradients (4 atoms, 6,174 k-points): 13 s on 4 vCPUs (AMD EPYC).", "r²SCAN single point (4 atoms, 3,468 k-points): 10 s on 4 vCPUs (AMD EPYC).", "Together these used 4.7 vCPU-minutes."]}}